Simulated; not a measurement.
{"step": "H in the O vacancy → the vacancy + H on a nearby anion, in a cell of charge +1", "site": "a vacancy of O", "place": "0.7 Å into the amorphous Al₂O₃ from interface 1, amorphous InGa₃Zn₂O₈ under amorphous Al₂O₃", "stack": "amorphous Al₂O₃ on amorphous InGa₃Zn₂O₈", "series": ["the reactions of one O vacancy (at O134, a vacancy of O) in a stack of amorphous Al₂O₃ on amorphous InGa₃Zn₂O₈, by the reagent", "the step H in the O vacancy → the vacancy + H on a nearby anion, in a cell of charge +1, at the O vacancy of amorphous Al₂O₃ in a stack of amorphous Al₂O₃ on amorphous InGa₃Zn₂O₈, by its depth at interface 1, amorphous InGa₃Zn₂O₈ under amorphous Al₂O₃", "H in the O vacancy → the vacancy + H on a nearby anion, in a cell of charge +1, at the vacancy that O134 leaves in a stack of amorphous Al₂O₃ on amorphous InGa₃Zn₂O₈, and in stacks made from the same glass, by the channel's share of In among In and Ga"], "model": "The clean cell has 270 atoms and is 11.0 × 11.0 Å in the plane. It repeats 14 Å of amorphous InGa₃Zn₂O₈ and 11 Å of amorphous Al₂O₃, with no vacuum. The periodic stack has 14 Å of amorphous InGa₃Zn₂O₈ and 11 Å of amorphous Al₂O₃, with two abrupt interfaces and no hydrogen. Both glasses were melted and quenched together, with walls to keep their cations from mixing, on the learned potential NEP89, and then annealed on the learned potential PET-MAD, while a restraint kept the layers from polarising along the normal. This one was chosen from 8 that r²SCAN relaxed, by their energies, gaps, built-in fields and odd coordinations. It was quenched as InGaZnO₄, and Ga then replaced half of the In, evenly in depth and on the sites with fewer neighbours. r²SCAN aged it by keeping whichever of 1022 local disturbances lowered it, and relaxed its atoms and its period at a fixed area. The glass rearranged on that replacement, with atoms moving by up to 2.2 Å, so a site may have other neighbours than in the InGaZnO₄ stack. It is one model of many possible local structures.", "method": "Plane-wave PAW DFT in our DFT code, with waves that fade out about a cutoff of 510 eV and end at 561, the one k-point (¼, ¼, ¼) and 0.01 eV of Gaussian smearing. A model of springs sketched routes for this step, with its possible partners and the sides from which they meet. A learned potential followed those, and proposed 4 routes. The meta-GGA r²SCAN took a single point at each one's top, and relaxed the ends of the lowest 2, with all atoms free in a fixed lattice. It ran a climbing-image nudged elastic band of five inner images on 1 of them. The screened hybrid HSE06 then relaxed that route's ends and band again. The values in the double range-separated hybrid HISS are single points on HSE06's structures. A charge's periodic images are removed by this study's own solution of Komsa and Pasquarello's model for layered dielectrics. A band edge is the bulk's in the same functional, lined up by the potential in its layer. Every functional's start, top and end were solved with a search for lower electronic states. This is one step at one site of one model, and another mechanism can be lower. The energies have no vibrations, tunnelling or temperature.", "known_errors": "Against 10 measured activation energies of H₂'s reaction with dangling bonds and of the H's loss, with zero-point terms, HSE06 was 0.35 eV off on average (16% of their size). That missed our marks, but beat predicting no change between like cases. The others' mean misses were: HISS 0.36 eV (17%), r²SCAN 0.39 eV (18%). At the Si and Ge of a channel, its barriers counted from H₂ in the gas were on average 0.33 eV too low (21%), and its energies to free an H atom 0.48 eV too high (18%). Some of the measured barriers count from H₂ dissolved in the oxide, which could move that first error by 0.1 eV (6%) either way. Those are all in Si, SiGe, SiC or SiO₂, and no other material's, passivant's or step's energy was checked. In 162 cases drawn at random, a wider search from another seed found a top over 0.1 eV lower in r²SCAN for 11, by up to 1.05 eV (65% of its barrier). In 124 cases, VASP's r²SCAN barrier on the same structures differed by 0.01 eV on average (0.9%).", "conventions": "The reaction energy is the end's less the start's. Each is this route's own local minimum, with the reactants or the products side by side, and their lowest form can lie well under it. Atoms keep their numbers in the clean stack, but for added ones and the site's own H, which follow those, and z runs across the layers. Each near atom is given in one periodic image, so a bond may cross the cell's edge. An IAO charge is an atom's charge in our DFT code's intrinsic atomic orbitals. This thin cell's gap is wider than the bulk's, so it can hold a carrier on atoms that it would leave in a thick layer.", "bonds_in_HSE06": {"broken": ["Ga25–O106", "O82–Al149", "Al149–H271", "Al171–H271"], "formed": ["O82–Al176", "O106–H271"]}, "barrier_eV": {"HSE06": 2.58, "HISS": 2.94, "r²SCAN": 2.6}, "reverse_barrier_eV": {"HSE06": 0.26, "HISS": 0.33, "r²SCAN": 0.17}, "reaction_energy_eV": {"HSE06": 2.33, "HISS": 2.61, "r²SCAN": 2.43}, "agreement_of_the_functionals": {"spread_of_the_barrier": "0.36 eV, or 14% of HSE06's barrier", "all_give_the_reaction_energy_one_sign": true}, "paths": {"HSE06": {"distance_along_it_angstrom": [0.0, 0.55, 1.01, 1.6, 2.12, 2.6, 3.14], "uncorrected_energy_eV": [0.0, 0.09, 0.31, 1.41, 2.57, 2.38, 2.32], "lengths_angstrom": {"Ga25–O106": [1.94, 1.95, 1.96, 2.05, 2.14, 2.25, 2.45], "O82–Al149": [2.02, 2.32, 2.55, 2.61, 2.62, 2.63, 2.63], "O82–Al176": [2.62, 2.41, 2.24, 2.19, 2.15, 2.09, 2.07], "O106–H271": [2.89, 2.78, 2.47, 1.82, 1.2, 1.0, 0.98], "Al149–H271": [1.68, 1.65, 1.64, 1.89, 2.29, 2.72, 3.01], "Al171–H271": [1.88, 1.95, 2.13, 2.37, 2.59, 2.8, 2.94], "Al179–H271": [3.25, 3.23, 3.17, 2.98, 2.85, 2.75, 2.74]}}, "r²SCAN": {"distance_along_it_angstrom": [0.0, 0.45, 0.99, 1.57, 2.06, 2.58, 3.02], "uncorrected_energy_eV": [0.0, 0.06, 0.36, 1.57, 2.59, 2.44, 2.4], "lengths_angstrom": {"Ga25–O106": [1.95, 1.95, 1.98, 2.07, 2.14, 2.26, 2.39], "O82–Al149": [2.01, 2.17, 2.48, 2.56, 2.57, 2.6, 2.61], "O82–Al176": [2.63, 2.54, 2.32, 2.25, 2.2, 2.14, 2.12], "O106–H271": [2.87, 2.75, 2.41, 1.76, 1.18, 1.01, 0.99], "Al149–H271": [1.68, 1.65, 1.65, 1.94, 2.34, 2.81, 3.07], "Al171–H271": [1.88, 1.93, 2.15, 2.39, 2.62, 2.84, 2.96], "Al179–H271": [3.26, 3.26, 3.17, 2.98, 2.86, 2.75, 2.75]}}}, "hydrogen's_vibrations_in_r²SCAN": {"moving_atoms_with_all_others_held": ["H271"], "harmonic_modes_per_cm": {"start": [839, 1150, 1575], "top": ["1064i", 1061, 1229], "end": [697, 944, 3237]}, "zero_point_energy_to_add_eV": {"barrier": {"H": -0.079, "D": -0.056}, "reverse_barrier": {"H": -0.16, "D": -0.114}, "reaction_energy": {"H": 0.082, "D": 0.058}}}, "rates": {"about": "Estimates as (kT/h) exp(−barrier/kT), with any zero-point term above, and with no entropy or tunnelling. They are for atoms that already lie as at that end, so the supply of a reactant isn't in them. A barrier under 0.15 eV has none, nor has a path with no top between its ends, or an end that is held or that lies over a dip. The isotope ratio is from the harmonic partition functions of the modes above. An error of 0.1 eV is a factor of 18 at 125 °C, and of 6 at 400 °C.", "forward at 125 °C": {"log10_per_second": {"HSE06": -18.7, "HISS": -23.3, "r²SCAN": -19.0}, "spread_in_decades": 4.6, "rate_over_that_with_D_for_every_moving_H": 2.1}, "forward at 400 °C": {"log10_per_second": {"HSE06": -5.6, "HISS": -8.3, "r²SCAN": -5.7}, "spread_in_decades": 2.7, "rate_over_that_with_D_for_every_moving_H": 1.7}, "reverse at 125 °C": {"log10_per_second": {"HISS": 10.8}, "rate_over_that_with_D_for_every_moving_H": 4.3}, "reverse at 400 °C": {"log10_per_second": {"HISS": 11.9}, "rate_over_that_with_D_for_every_moving_H": 2.5}}, "electrons_in_HSE06": {"gap of amorphous InGa₃Zn₂O₈, eV": 2.86, "start": {"iao_charges": {"H271": -0.25, "Al149": 1.16, "Al171": 1.23, "Al179": 1.25, "O106": -0.8}}, "top": {"iao_charges": {"H271": 0.22, "Al149": 0.85, "Al171": 1.12, "Al179": 1.24, "O106": -0.73}, "localised orbitals over the valence edge of amorphous InGa₃Zn₂O₈": [{"eV": 1.95, "spin": "both", "filling": 1.0, "largest_shares": {"H271": 0.25, "Al149": 0.22, "O106": 0.09, "Al171": 0.07}}]}, "end": {"iao_charges": {"H271": 0.37, "Al149": 0.8, "Al171": 1.03, "Al179": 1.23, "O106": -0.71}, "localised orbitals over the valence edge of amorphous InGa₃Zn₂O₈": [{"eV": 2.29, "spin": "both", "filling": 1.0, "largest_shares": {"Al149": 0.33, "Al171": 0.14, "H271": 0.1, "O229": 0.07}}]}}, "ends_in_HSE06": {"start": [{"atom": "H271", "bonds_angstrom": {"Al149": 1.682, "Al171": 1.88}, "bond_angles_degrees": [108.4]}, {"atom": "Al149", "bonds_angstrom": {"H271": 1.682, "O105": 1.754, "O204": 1.791, "O130": 1.83, "O82": 2.023}}, {"atom": "Al171", "bonds_angstrom": {"O229": 1.833, "O210": 1.85, "O228": 1.865, "H271": 1.88, "O205": 1.905, "O82": 2.208}}, {"atom": "Al179", "bonds_angstrom": {"O112": 1.719, "O216": 1.745, "O62": 1.772, "O138": 1.828}, "bond_angles_degrees": [95.2, 103.1, 111.1, 112.2, 113.2, 120.1]}, {"atom": "O106", "bonds_angstrom": {"Ga11": 1.821, "Ga25": 1.938, "In31": 2.157}, "bond_angles_degrees": [104.0, 114.6, 137.5]}], "end": [{"atom": "H271", "bonds_angstrom": {"O106": 0.981}}, {"atom": "Al149", "bonds_angstrom": {"O105": 1.776, "O204": 1.825, "O130": 1.846, "Al171": 2.805}, "bond_angles_degrees": [87.9, 89.6, 91.8, 107.5, 122.0, 147.9]}, {"atom": "Al171", "bonds_angstrom": {"O210": 1.872, "O228": 1.881, "O229": 1.897, "O205": 1.951, "O82": 2.14, "Al149": 2.805}}, {"atom": "Al179", "bonds_angstrom": {"O112": 1.728, "O216": 1.751, "O62": 1.771, "O138": 1.808}, "bond_angles_degrees": [97.1, 104.3, 110.8, 111.3, 112.8, 119.0]}, {"atom": "O106", "bonds_angstrom": {"H271": 0.981, "Ga11": 1.878, "In31": 2.239}, "bond_angles_degrees": [100.6, 111.3, 116.2]}]}, "near_atoms_in_HSE06_angstrom": {"start": {"H271": [0.89, 0.96, 0.47], "O106": [-0.76, -1.17, -0.58], "Al149": [2.42, 1.01, -0.23], "Ga25": [0.61, -2.16, 0.38], "In31": [0.27, -0.42, -2.32], "Al171": [1.07, 0.45, 2.27], "O112": [-0.77, 1.47, -2.11], "O229": [1.76, -1.11, 1.6], "O117": [1.55, -2.02, -1.34], "Al179": [-1.92, 1.86, -0.9], "Ga11": [-2.57, -1.17, -0.71], "O205": [-0.62, -0.25, 2.79], "O62": [-1.39, 2.57, 0.64], "O130": [2.05, 0.57, -1.97], "O216": [-3.1, 0.6, -0.64], "O122": [-0.71, -2.77, 1.78], "O210": [0.23, 2.05, 2.66], "O105": [2.86, 2.6, -0.8], "O101": [-3.24, -1.69, 0.99], "Al182": [-0.09, 3.44, 1.6], "O82": [3.05, 1.23, 1.68], "Zn59": [-0.65, 3.37, -2.6], "Al192": [-3.01, 2.73, 1.61], "O138": [-2.68, 3.4, -1.53], "Al176": [3.49, 1.26, 4.26]}, "top, those over 0.1 Å from the start": {"H271": [0.0, 0.0, 0.0], "O106": [-0.68, -0.88, -0.44], "Al149": [2.07, 0.9, -0.39], "Ga25": [0.73, -2.2, 0.49], "In31": [0.26, -0.42, -2.43], "O229": [1.8, -1.21, 1.78], "O130": [2.1, 0.47, -2.16], "O105": [2.59, 2.54, -0.82], "O82": [3.04, 1.18, 2.02], "Al176": [3.45, 1.25, 4.13]}, "end, those over 0.1 Å from the start": {"H271": [-0.64, -0.29, 0.04], "O106": [-0.9, -1.0, -0.57], "Al149": [2.08, 0.94, -0.32], "Ga25": [0.85, -2.28, 0.58], "O229": [1.86, -1.23, 1.84], "O117": [1.46, -1.96, -1.18], "Ga11": [-2.77, -1.11, -0.75], "O130": [2.08, 0.46, -2.1], "O216": [-3.18, 0.67, -0.7], "O105": [2.69, 2.54, -0.83], "O82": [3.12, 1.21, 2.08], "Al176": [3.47, 1.27, 4.12]}}, "run_times": ["r²SCAN relaxation in our DFT code (270 atoms): 85 s on 16 vCPUs (AMD EPYC).", "r²SCAN single point with a search for lower states in our DFT code, 4 runs (270 atoms): 130 to 253 s each on 16 vCPUs (AMD EPYC).", "sketches of the reaction's routes from a model of springs: 5 s on 2 vCPUs (AMD EPYC).", "searches for saddles and their ends with a learned potential, and not DFT (270 atoms): 60 s on one shared H100.", "r²SCAN single point in our DFT code, 4 runs (270 atoms): 39 to 49 s each on 16 vCPUs (AMD EPYC).", "r²SCAN relaxation of a reaction's end in our DFT code, 4 runs (270 atoms): 85 to 114 s each on 16 vCPUs (AMD EPYC).", "r²SCAN elastic band in our DFT code (270 atoms): 593 s on 16 vCPUs (AMD EPYC).", "HSE06 relaxation in our DFT code (270 atoms): 25 s on one H200.", "HSE06 single point with a search for lower states in our DFT code (270 atoms): 588 s on 32 vCPUs (AMD EPYC).", "HSE06 relaxation of a reaction's end in our DFT code (270 atoms): 401 s on 16 vCPUs (AMD EPYC).", "HSE06 relaxation of a reaction's end in our DFT code (270 atoms): 16 s on one H200.", "HSE06 elastic band in our DFT code (270 atoms): 83 s on one H200.", "HSE06 single point with a search for lower states in our DFT code (270 atoms): 36 s on one H200.", "HSE06 single point with a search for lower states in our DFT code, 2 runs (270 atoms): 39 to 41 s each on one H100.", "HISS single point with a search for lower states in our DFT code, 2 runs (270 atoms): 63 to 71 s each on one H100.", "HISS single point with a search for lower states in our DFT code (270 atoms): 559 s on 32 vCPUs (AMD EPYC).", "HISS single point with a search for lower states in our DFT code (270 atoms): 62 s on one H200.", "r²SCAN displacements of hydrogen in our DFT code, 3 runs (270 atoms): 137 to 171 s each on 16 vCPUs (AMD EPYC)."]}